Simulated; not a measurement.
{"formula": "Rb2MoS3", "space_group": "P-1", "property": "orbital make-up of the electronic states", "method": {"name": "r²SCAN+rVV10, with Löwdin's projections of the states", "program": "our DFT code", "known_error": "In our tests on 61 crystals, our DFT code and VASP agreed within 0.05 eV on a centre and 1 point on a share nine times in ten, but another choice of orbitals often changes a share by 10 to 60% of itself, and typically moves a centre by 0.1 eV, or by 0.3 for an early metal's d and 0.7 for a metal's p."}, "notes": ["Our DFT code projects the states on free atoms' orbitals, made orthogonal by Löwdin's method, and our own script averages over energy, so counts and shares are approximate.", "A shell's centre is the mean energy of the middle 80% of its filled states, over all its element's atoms, and its marks are the means around their 10% and 90% points. Its count includes its share of the bonds, so a formally empty shell has one too.", "Energies are from the valence-band top, and states are counted down to −17 eV. A shell may have gaps between its marks, so its centre is a mean and needn't be a level. Weight in a distant band can pull a mark far out, and the centre too.", "The shares of the highest filled and the lowest empty state are means over any states that are degenerate with them. Those within 0.3 eV can differ, since a flatter band nearby can outweigh that state.", "The rest of the states lies in shells that aren't named, such as most elements' outer s, or in no orbital, as between the atoms. Most metals' empty p shells aren't projected on, so their neighbours' counts and shares take in part of that weight.", "These states are calculated without spin–orbit coupling, which would split Rb 4p.", "The remaining notes are on the crystal's structure and ground state.", "Without a U, the gap in r²SCAN+rVV10 of a compound with moments on an open d shell can be several times too narrow.", "r²SCAN+rVV10 can choose the wrong magnetic order, or give one to a crystal that really has none."], "structure": {"cell": {"a": 6.917, "b": 7.43, "c": 8.579, "alpha": 73.12, "beta": 68.44, "gamma": 64.61}, "sites": [["Rb", "2i", 0.0847, 0.1964, 0.1395], ["Rb", "2i", 0.3295, 0.5731, 0.3088], ["Mo", "2i", 0.3801, 0.0508, 0.6666], ["S", "2i", 0.1744, 0.3666, 0.7237], ["S", "2i", 0.2657, 0.959, 0.4907], ["S", "2i", 0.3873, 0.8253, 0.9054]], "relaxed_in": "r²SCAN+rVV10", "starting_structure": "a calculated one from the Open Quantum Materials Database"}, "values": {"filled_shells": {"Rb 4p": {"electrons_per_atom": 6.0, "centre_eV": -11.76, "lower_mark_eV": -12.0, "upper_mark_eV": -11.6}, "Mo 4d": {"electrons_per_atom": 5.0, "centre_eV": -3.74, "lower_mark_eV": null, "upper_mark_eV": -0.6}, "S 3p": {"electrons_per_atom": 4.7, "centre_eV": -3.53, "lower_mark_eV": -5.1, "upper_mark_eV": -2.1}}, "shares_within_0.3_eV_of_the_valence_band_top_percent": {"Mo 4d": 55, "S 3p": 39, "the rest": 6}, "shares_within_0.3_eV_of_the_conduction_band_bottom_percent": {"Mo 4d": 57, "S 3p": 31, "the rest": 12}, "shares_of_the_highest_filled_state_percent": {"Mo 4d": 53, "S 3p": 42, "the rest": 4}, "shares_of_the_lowest_empty_state_percent": {"Mo 4d": 59, "S 3p": 30, "the rest": 11}}, "ground_state": {"method": "r²SCAN+rVV10", "program": "our DFT code", "energy_above_hull_meV_per_atom": 26, "magnetic_order": "antiferromagnetic"}, "notes_on_the_results": {"notes": ["Part of Mo 4d lies far down, among the s bands, which pull its lower mark down to −7.9 eV, so that isn't given as a value.", "The highest energy at which Rb 4p holds most of the states is −11.45 eV, and the next band begins 5.75 eV above that."]}, "run_times": {"this_property": ["Our DFT code, r²SCAN+rVV10 single point with density of states (12 atoms, 100 k-points, 630-point k-mesh for the density of states, spin-polarised): 4.9 min on 16 vCPUs (Intel Xeon)."]}}